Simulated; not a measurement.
{"formula": "Ni2NbSn", "space_group": "Fm-3m", "property": "sound speeds, the Debye temperature, and rough estimates of the thermal conductivity", "method": {"name": "Christoffel's equation for sound, starting from the crystal as relaxed in BEEF-vdW", "program": "VASP 6.6.1", "run_in": "BEEF-vdW", "by_quantity": ["Debye temperature, longitudinal speed of sound, transverse speed of sound: BEEF-vdW, from the elastic constants"], "in_general": "The elastic constants, from strained cells in the ground state's own method, give the speeds and the Debye temperature. Cahill's model gives the conductivity of a glass, and Slack's formula a rough one for the crystal, with no scattering calculated and the anharmonicity guessed from Poisson's ratio. In our test on 51 measured crystals, with r²SCAN's elastic constants, Slack's was typically off by a factor of 2.6, either way. The ground state's own program gives the stresses. Our own scripts fit the elastic constants to them, and apply the published formulas."}, "values": {"longitudinal_sound_speed_of_a_polycrystal_in_km/s": 4.89, "shear_sound_speed_of_a_polycrystal_in_km/s": 2.05, "Debye_mean_of_the_sound_speeds_in_km/s": 2.21, "highest_sound_speed_in_any_direction_in_km/s": 5.44, "lowest_sound_speed_in_any_direction_in_km/s": 1.17, "acoustic_impedance_of_a_polycrystal_in_MRayl": 44.3, "Debye_temperature_from_the_elastic_constants_in_K": 267, "least_lattice_thermal_conductivity_at_300_K_by_Cahill's_model_in_W/(m_K)": 0.75, "lattice_thermal_conductivity_at_300_K_by_Slack's_formula_in_W/(m_K)": null}, "structure": {"cell": {"a": 6.224}, "sites": [["Ni", "8c", 0.25, 0.25, 0.25], ["Nb", "4a", 0, 0, 0], ["Sn", "4b", 0.5, 0.5, 0.5]], "relaxed_in": "BEEF-vdW", "starting_structure": "a measured one from the Crystallography Open Database"}, "notes_on_the_results": {"notes": ["Sound, from the elastic constants by VASP's BEEF-vdW: in a polycrystal 4.89 km/s lengthwise and 2.05 in shear, from a bulk modulus of 166 GPa, a shear modulus of 38.0 GPa and a density of 9.07 g/cm³. Its acoustic impedance is 44.3 MRayl.", "The three waves' speeds in km/s are 4.48, 2.91 and 2.91 along a. Over all directions they range from 1.17 to 5.44.", "Debye temperature: 267 K, from a mean speed of 2.21 km/s, which is over the single crystal's directions and weights the slowest waves most.", "Cahill's model gives 0.75 W/(m K) at 300 K for the conductivity that its lattice would have as a glass, which is roughly the least that it could have.", "In BEEF-vdW it is a metal, whose electrons carry and scatter heat, so Slack's estimate is left out."]}, "run_times": {"this_calculation": ["The learned potential PET-OMat, finite-difference Hessian to precondition DFT's relaxation, 2 runs (4 atoms): 10 s each on 4 vCPUs (Intel Xeon).", "VASP, BEEF-vdW relaxation in a fixed cell for the elastic constants, 2 runs (4 atoms, 17×17×17 k-mesh): 7.5 min (2 steps) and 8.3 min (3 steps) on 16 vCPUs (Intel Xeon).", "Together these used 4.3 vCPU-hours."]}}